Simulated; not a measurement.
{"formula": "CuI", "space_group": "F-43m", "property": "the elastic constants, and the bulk, shear and Young's moduli", "method": {"name": "small strains, starting from the crystal as relaxed in rVV10", "program": "VASP 6.6.1", "run_in": "rVV10", "as_run": ["VASP strained the relaxed crystal, in rVV10."], "in_general": "The cell is strained slightly along each independent direction, its atoms are relaxed, and the elastic constants are read from the stresses, in the ground state's own method and magnetic order. The moduli are Hill's means for a dense polycrystal at 0 K. They say how a perfect crystal gives at first, and nothing of when it yields or breaks. Our DFT code, VASP or ABINIT gives the forces and stresses, and our own scripts fit the constants to them. Outside our DFT code they also relax the atoms, and they correct VASP's stress for its cutoff."}, "notes": ["VASP strained the relaxed crystal, in rVV10."], "structure": {"cell": {"a": 6.1}, "sites": [["Cu", "4a", 0, 0, 0], ["I", "4c", 0.25, 0.25, 0.25]], "relaxed_in": "rVV10", "starting_structure": "a measured one from the Crystallography Open Database"}, "values": {"bulk_modulus_in_GPa": 42, "shear_modulus_in_GPa": 14, "Young's_modulus_in_GPa": 37}, "notes_on_the_results": {"notes": ["Elastic constants in GPa (atoms relaxed under strains of about 1%): C₁₁ = 51.9, C₁₂ = 36.5, C₄₄ = 20.1.", "A polycrystal, by Hill's mean: bulk modulus 41.7 GPa, shear modulus 13.7 GPa, Young's modulus 37.1 GPa, Poisson's ratio 0.35."]}, "run_times": {"this_calculation": ["The learned potential PET-OMat, finite-difference Hessian to precondition DFT's relaxation, 2 runs (2 atoms): 8 s each on 4 vCPUs (AMD EPYC).", "VASP, rVV10 relaxation in a fixed cell for the elastic constants, 2 runs (2 atoms, 1,024 k-points, 3 steps): 55 s to 1.8 min each on 16 vCPUs (AMD EPYC).", "Together these used 44 vCPU-minutes."]}}